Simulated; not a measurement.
{"formula": "Sr2NiMoO6", "space_group": "I4/m", "property": "magnetic ordering temperature, exchange couplings and magnons", "method": {"name": "r²SCAN+U (U = 2.4 eV on Ni and 2.7 eV on Mo) fit to collinear orders' energies, with a classical Monte Carlo", "program": "The DFT code and UppASD 6.0.2", "known_error": "On oxides and fluorides with a U it was mostly too low, and came within a quarter of the measured ordering temperature for 7 of 9 in our first test but only 1 of 11 in a second, where it gave 0.1 to 2 times the measured one, and it was far too high for a ferromagnetic iodide."}, "notes": ["The couplings are from the energies of collinear orders, with the relaxed crystal held. 14 runs were made, in cells of up to 40 atoms. The k-meshes have 16 to 36 points.", "The magnons are from linear spin-wave theory without anisotropy.", "The Curie–Weiss temperature is much rougher than an ordering temperature, and can have the wrong sign where couplings compete.", "A coupling's neighbours are the number of such pairs that an atom of its first site has, on average.", "With the same couplings, quantum spins S would have mean-field and Curie–Weiss temperatures (S + 1)/S times as large as these classical ones.", "With a U the couplings and magnons may still be too strong. Classical spins order too low, which can hide that in the temperature.", "The remaining notes are on the crystal's structure and ground state.", "In our tests on oxides of divalent Mn or Ni, the gap in r²SCAN with a U was mostly too narrow, by up to 1.8 eV.", "r²SCAN+U can choose the wrong magnetic order, or give one to a crystal that really has none."], "values": {"neel_temperature_K": 43, "mean_field_temperature_K": 59, "curie_weiss_temperature_K": -75, "model_keeps_the_order": true, "magnon_bandwidth_meV": 17, "fastest_magnon_speed_km_per_s": 12, "mean_spins_with_what_they_induce_μB": {"Ni": 2.0}, "chief_couplings": [{"pair": "Ni–Ni", "distance_Å": 5.54, "neighbours": 4, "spins": "half opposed", "J_meV": -0.47}, {"pair": "Ni–Ni", "distance_Å": 5.58, "neighbours": 8, "spins": "half opposed", "J_meV": -0.26}, {"pair": "Ni–Ni", "distance_Å": 7.84, "neighbours": 4, "spins": "opposed", "J_meV": -2.52}, {"pair": "Ni–Ni", "distance_Å": 7.95, "neighbours": 2, "spins": "opposed", "J_meV": -2.62}]}, "measured": ["The measured magnetic order of its Ni atoms is antiferromagnetic, k = (1/2, 0, 1/2), by neutron diffraction, on a powder, at low temperature (Martínez‐Lope et al., European Journal of Inorganic Chemistry, 2003).", "The measured Néel temperature of its Ni atoms is 81.2 K, by neutron diffraction, on a powder (Martínez‐Lope et al., European Journal of Inorganic Chemistry, 2003).", "A real order can be non-collinear, or repeat over a longer distance than any of the few arrangements that are calculated.", "Measured: Néel temperature 71 K."], "structure": {"cell": {"a": 5.541, "c": 7.948}, "sites": [["Sr", "4d", 0, 0.5, 0.25], ["Ni", "2a", 0, 0, 0], ["Mo", "2b", 0, 0, 0.5], ["O", "4e", 0, 0, 0.2589], ["O", "8h", 0.2228, 0.2949, 0]], "relaxed_in": "r²SCAN+U (U = 2.4 eV on Ni and 2.7 eV on Mo)", "starting_structure": "a measured one from the Crystallography Open Database"}, "ground_state": {"method": "r²SCAN+U", "program": "dft", "energy_above_hull_meV_per_atom": 0, "magnetic_order": "antiferromagnetic"}, "notes_on_the_results": {"notes": ["They are fitted to E = −Σ J e·e over pairs of unit vectors, so a positive J favours parallel spins. There are 4 couplings, out to 7.9 Å, which take in those of longer bonds. The fit misses the energies by 0.10 meV per spin, where those energies span 17 meV per spin.", "All of one atom's couplings add up to: Ni +15.3 meV. In such a sum each counts as positive where it favours this order. In the model, parallel spins lie 17 meV per spin above this order, with the structure held.", "In the model this order is stable against every small turn, so no spiral, canting or other order lies lower."]}, "run_times": {"this_property": ["r²SCAN+U single point, 6 runs (spin-polarised): from 13 s (20 atoms, 32 k-points) to 41 s (40 atoms, 16 k-points) on 16 vCPUs (AMD EPYC), summing to 2.3 min.", "r²SCAN+U single point, 8 runs (spin-polarised): from 14 s (20 atoms, 36 k-points) to 99 s (40 atoms, 16 k-points) on 4 vCPUs, summing to 5.9 min.", "UppASD, classical Heisenberg Monte Carlo temperature scan with the model's ground state and spin waves (2 spins and 18 couplings per cell, supercells of some thousands of spins): 21 s on 16 vCPUs (AMD EPYC).", "Together these used 66 vCPU-minutes."]}}